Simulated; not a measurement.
{"formula": "Zn(HSO4)2", "space_group": "P2_1/c", "property": "Seebeck coefficient against doping and temperature", "of": {"carriers": "holes"}, "method": {"name": "Boltzmann equation at a constant relaxation time, on HSE06's bands with spin–orbit coupling, as our own script fitted them to its levels and r²SCAN's", "program": "The DFT code and BoltzTraP2 26.3.1", "known_error": "In our only tests with gaps over 1 eV in r²SCAN, on three oxides and TiCoSb, whose gaps reach 2.2 eV, it fell short of all 14 measured coefficients, typically by a third. Our checks add no k-points between the lines that a note describes, so a value can occasionally be off by several times what they show, above all where many bands cross near an edge, as in a supercell."}, "notes": ["Each mass is that of one parabolic band with as many holes and the same conductivity or Seebeck coefficient.", "The values without an axis are for grains of all orientations side by side. In so low a symmetry the axes are the conductivity's principal ones, which are found anew at each doping and temperature.", "While one sign of carrier conducts, the coefficient depends on how the relaxation time changes with energy, and not on its length. The second set of values has scattering in proportion to the density of states, which in doped crystals missed measurements by more, nearly always falling short, and sometimes had the wrong sign.", "Doping only moves the Fermi level in the static crystal's bands, which is crude at 10²¹ per cm³. Phonon drag and polarons are left out, and whether the crystal can be so doped or so heated isn't calculated.", "The remaining notes are on the crystal's structure and ground state.", "The gap in r²SCAN is typically 20 to 30% too narrow, by our tests."], "caution": "Some of these results are doubtful; see the notes after them.", "values": {"net_doping_per_cm3": [1e+18, 1e+19, 1e+20, 1e+21], "seebeck_coefficient_microvolt_per_K": {"300 K": [628, 431, 239, 89], "600 K": [731, 533, 337, 157], "900 K": [789, 590, 393, 203]}, "seebeck_coefficient_with_scattering_by_density_of_states_microvolt_per_K": {"300 K": [568, 371, 179, 23], "600 K": [659, 461, 264, 82], "900 K": [718, 520, 322, 132]}, "seebeck_coefficient_by_axis_microvolt_per_K": {"best conducting": {"300 K": [624, 426, 234, 96], "600 K": [736, 538, 341, 160], "900 K": [790, 591, 394, 202]}, "second": {"300 K": [633, 435, 244, 82], "600 K": [721, 523, 326, 145], "900 K": [779, 581, 383, 193]}, "third": {"300 K": [630, 432, 238, 85], "600 K": [742, 544, 349, 176], "900 K": [808, 609, 412, 224]}}, "conductivity_over_relaxation_time_1e18_per_ohm_m_s": {"300 K": [0.0092, 0.092, 0.89, 6.7], "600 K": [0.0063, 0.063, 0.61, 5.1], "900 K": [0.0043, 0.043, 0.42, 3.7]}, "conductivity_over_relaxation_time_by_axis_1e18_per_ohm_m_s": {"best conducting": {"300 K": [0.012, 0.12, 1.1, 9.0], "600 K": [0.0082, 0.081, 0.8, 6.8], "900 K": [0.0056, 0.056, 0.55, 4.9]}, "second": {"300 K": [0.011, 0.11, 1.1, 8.1], "600 K": [0.0076, 0.075, 0.73, 5.8], "900 K": [0.0049, 0.049, 0.48, 4.1]}, "third": {"300 K": [0.0045, 0.045, 0.44, 3.1], "600 K": [0.0032, 0.032, 0.31, 2.6], "900 K": [0.0023, 0.023, 0.23, 2.1]}}, "fermi_level_below_the_valence_band_top_eV": {"300 K": [-0.13, -0.07, 0.0, 0.1], "600 K": [-0.32, -0.2, -0.08, 0.06], "900 K": [-0.55, -0.37, -0.19, 0.0]}, "conductivity_mass_in_electron_masses": {"300 K": [3.0, 3.1, 3.2, 4.2], "600 K": [4.5, 4.5, 4.6, 5.6], "900 K": [6.6, 6.6, 6.7, 7.6]}, "seebeck_mass_in_electron_masses": {"300 K": [2.8, 2.9, 2.9, 3.1], "600 K": [3.1, 3.1, 3.2, 3.3], "900 K": [3.3, 3.3, 3.3, 3.3]}, "highest_power_factor_over_relaxation_time_1e10_W_per_m_K2_s": {"300 K": 6.2, "600 K": 13, "900 K": 15}, "doping_at_that_power_factor_per_cm3": {"300 K": 3e+20, "600 K": 8e+20, "900 K": 1e+21}, "seebeck_coefficient_at_that_power_factor_microvolt_per_K": {"300 K": 148, "600 K": 170, "900 K": 203}, "gap_of_these_bands_eV": 7.12}, "structure": {"cell": {"a": 4.888, "b": 8.324, "c": 8.061, "beta": 117.83}, "sites": [["Zn", "2a", 0, 0, 0], ["H", "4e", 0.4257, 0.018, 0.6481], ["S", "4e", 0.3296, 0.6785, 0.2778], ["O", "4e", 0.0664, 0.6278, 0.3027], ["O", "4e", 0.3029, 0.6522, 0.7208], ["O", "4e", 0.3175, 0.5869, 0.1063], ["O", "4e", 0.3737, 0.1469, 0.0585]], "relaxed_in": "r²SCAN", "starting_structure": "a calculated one from the Materials Project"}, "ground_state": {"method": "r²SCAN", "program": "dft", "energy_above_hull_meV_per_atom": 0, "magnetic_order": "none"}, "notes_on_the_results": {"notes": ["The bands are r²SCAN's, corrected by a fit to HSE06's own levels at 37 k-points. Near the edges the fit misses a point that is left out of it by about 5 meV, on average.", "The bands have a gap of 7.12 eV, against a gap of 5.77 eV in r²SCAN with spin–orbit coupling.", "Within 0.3 eV of their top, the valence bands have maxima at Γ (one valley), at the zone-boundary point k = (0, 0.5, 0.5) (one valley, 0.15 eV lower) and at the zone-boundary point k = (0.5, 0.5, −0.5) (one valley, 0.23 eV lower). Here k is in the reciprocal axes of the conventional cell. Valleys with a barrier of under 15 meV between them count as one. Where two bands cross, the interpolation can make the crossing look like a valley.", "The sums count the calculated bands' states within 1.2 eV of the band edges, with BoltzTraP2's limit on the Fermi function's argument (fd._FD_XMAX) set to 60. For the second set, our script finds the mean squared velocity at each energy in bins of 0.005 meV, on up to eight randomly shifted k-meshes.", "BoltzTraP2 interpolated the bands from 431 k-points that symmetry leaves distinct, and misses further points near the edges by about 1 meV. The crystal's lattice planes lie up to 8.3 Å apart, so each k-point near a band edge was put on a line of 16 across the zone, at right angles to those planes. As a check, the sums were repeated with lines of half as many, and with a Fourier series that is smoother from one line to the next, each time with other random shifts. That changes the given tables of Seebeck coefficients and conductivities by 3% or less, with a coefficient's size taken as at least 86 μV/K and at most 500.", "The highest power factor is sought among the dopings of 10¹⁷ to 10²¹ per cm³ that give the coefficient the carriers' own sign, and leave the Fermi level within 0.5 eV of the gap. At 900 K it is still rising at one of those limits."]}, "run_times": {"this_property": ["r²SCAN+SOC single point with band energies, 4 runs (26 atoms, 36 k-points): from 16 s (bands at 7 k-points) to 55 s (bands at 72 k-points) on 16 vCPUs (AMD EPYC), summing to 2.3 min.", "Gaussian-process model of a hybrid's correction to the bands, 3 runs: 1 to 2 s each on 4 vCPUs (Intel Xeon), summing to 5 s.", "HSE06+SOC single point with band energies, 2 runs (26 atoms, 12 k-points, light settings): 82 s (bands at 18 k-points) and 2.0 min (bands at 12 k-points) on 16 vCPUs.", "r²SCAN+SOC single point with band energies, 3 runs (26 atoms, 36 k-points): from 1.8 min to 2.8 min (both of those: bands at 98 k-points) on 16 vCPUs (Intel Xeon), summing to 6.5 min.", "BoltzTraP2, band interpolation and Boltzmann transport, 3 runs (26 atoms, 12 bands): from 13 s (303 irreducible k-points) to 23 s (431 irreducible k-points) on 4 vCPUs (AMD EPYC), summing to 51 s.", "BoltzTraP2, band interpolation and search for valleys (26 atoms, 12 bands, 142 irreducible k-points): 3 s on 4 vCPUs (AMD EPYC).", "Together these used 3.3 vCPU-hours."]}}